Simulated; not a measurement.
{"formula": "LiMnO4·3H2O", "space_group": "P6_3mc", "property": "refractive index and optical absorption", "method": {"name": "r²SCAN+rVV10 by independent particles, moved to HSE06's gap, without excitons, local fields, phonons or spin–orbit coupling", "program": "dft", "known_error": "In our tests on 54 crystals with direct gaps over 1.2 eV, it missed the refractive index measured below the gap by 3% on average, while Abbe numbers were about a quarter too high, and absorption near the edge was often only half the measured."}, "notes": ["Local fields would lower the index and the absorption most for light polarised perpendicular to its chains.", "The onsets share the error of HSE06's gap. In our tests on eight compounds of Cr, Fe, Co or Ni without moments, HSE06's gap was always wider than the measured one, by 0.5 to 2.3 eV, about as much as it lay above plain r²SCAN's.", "The remaining notes are on the crystal's structure and ground state.", "The gap in r²SCAN+rVV10 is typically 20 to 30% too narrow, by our tests."], "structure": {"cell": {"a": 7.6, "c": 5.236}, "sites": [["Li", "2a", 0, 0, 0], ["Mn", "2b", "1/3", "2/3", 0.2407], ["O", "2b", "1/3", "2/3", 0.9378], ["O", "6c", 0.1233, 0.8767, 0.7491], ["O", "6c", 0.4481, 0.5519, 0.3411], ["H", "12d", 0.0663, 0.3357, 0.763]], "relaxed_in": "r²SCAN+rVV10", "starting_structure": "a calculated one from the Materials Project"}, "values": {"refractive_index_at_long_wavelengths": 1.96, "electronic_permittivity": 3.83, "refractive_index_at_589_nm": 2.08, "refractive_index_at_589_nm_by_polarisation": {"across c": 2.09, "along c": 2.06}, "birefringence_at_long_wavelengths": 0.031, "birefringence_at_589_nm": 0.025, "abbe_number": 9.2, "onset_of_direct_absorption_at_1_per_μm_eV": 3.47, "onset_above_band_gap_eV": 0.01, "onset_of_direct_absorption_at_10_per_μm_eV": 3.49, "direct_absorption_at_589_nm_per_μm": 0, "efficiency_of_an_ideal_solar_cell_0.5_μm_thick_by_direct_absorption_percent": 1.4}, "ground_state": {"method": "r²SCAN+rVV10", "program": "dft", "energy_above_hull_meV_per_atom": 46, "magnetic_order": "none"}, "notes_on_the_results": {"notes": ["Every transition is moved up by 1.06 eV, which makes the least direct gap 3.47 eV, as in HSE06. That is also its band gap, to within 0.02 eV.", "The transition across r²SCAN+rVV10's least direct gap, at Γ, is weak: its Kane energy 2|p|²/m is 0.22 eV, as a mean over polarisations (0.32 across c and 0.00 along c). Several states lie at each end, and the Kane energy is summed over those at one end. No transition at that point up to 3.0 eV higher has a mean Kane energy of 1 eV. But absorption is strong just above that gap, so the transition across the least direct gap doesn't describe the edge.", "The polarisations' onsets lie close together: their spread, from where one reaches 1 per μm to where all do, is 0.05 eV.", "Up to 10 eV, the mean ε₂, smoothed, has 5 peaks, of which the lowest in energy and the most prominent are 8.0 at 3.7 eV, 3.1 at 5.8 eV, 5.1 at 7.2 eV and 4.7 at 7.6 eV."]}, "run_times": {"this_property": ["HSE06 single point with band energies (30 atoms, 45 k-points, bands at 6 k-points): 41 s on 16 vCPUs (AMD EPYC).", "r²SCAN+rVV10 single point with independent-particle optics, 2 runs (30 atoms, 96 k-points): 40 s (1 k-point for the optics, 49 empty bands) and 14 min (78 empty bands) on 4 vCPUs (AMD EPYC).", "Together these used 68 vCPU-minutes."]}}